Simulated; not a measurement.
{"formula": "Ti5Co4Ni", "space_group": "P4/mmm", "property": "electric field gradients and quadrupole couplings", "method": {"name": "r²SCAN", "program": "dft", "known_error": "In our tests on 74 crystals, none a known magnet or with a U, 83 quadrupole couplings lay typically 10% from the measured ones, but small ones can be far off, and in four salts with nearly degenerate d orbitals Fe's Mössbauer splittings were mostly 1.6 to 3 times too large."}, "notes": ["The gradients are those of the magnetic state, whose order, uneven filling of the orbitals or slight distortion can give a site a gradient or an asymmetry that the structure's symmetry forbids. An NQR line leaves out the hyperfine field of that order, which would split it.", "The remaining notes are on the crystal's structure and ground state.", "r²SCAN puts the magnetic metals Cr, Fe and Co too low in energy beside many of their compounds, so one that has been made can seem unstable, most of all where that element is among its competing phases.", "r²SCAN can give a metal moments that are too large, or that the real one lacks, and can choose the wrong order."], "caution": "Some of these results are doubtful; see the notes after them.", "values": {"sites": null}, "structure": {"cell": {"a": 2.987, "c": 14.971}, "sites": [["Ti", "1a", 0, 0, 0], ["Ti", "2g", 0, 0, 0.1995], ["Ti", "2g", 0, 0, 0.399], ["Co", "2h", 0.5, 0.5, 0.0992], ["Co", "2h", 0.5, 0.5, 0.3], ["Ni", "1d", 0.5, 0.5, 0.5]], "relaxed_in": "r²SCAN", "starting_structure": "a calculated one from the Alexandria database"}, "ground_state": {"method": "r²SCAN", "program": "dft", "energy_above_hull_meV_per_atom": 18, "magnetic_order": "antiferromagnetic"}, "notes_on_the_results": {"notes": ["The gradients are for atoms at rest. Vzz is the tensor's principal value of largest size, in 10²¹ V/m², and η its asymmetry. C_Q is the size of eQVzz/h, for ⁵⁹Co, which has spin 7/2 and Q = +420 mb (Stone, IAEA, INDC(NDS)-0833, 2021). A site's number counts its element's sites in the structure's order. None is given as a value, since a gradient at Co didn't settle.", "At Co1, Vzz = −0.057 along c and η = 0, so ⁵⁹Co has C_Q = 0.583 MHz and its highest NQR line at 0.125 MHz. A coarser mesh of k-points changes it by 26%.", "The gradient at Co2 didn't settle, since its Vzz of about +0.12 changes by 0.05 on a coarser mesh of k-points.", "By Löwdin's projections, Co1's d orbitals hold 7.79 electrons, and dxy + dx²−y² − (dxz + dyz)/2 − dz² is 0.00, with z along the axis of Vzz. These counts move charge from anions to cations, so they compare only between sites with like neighbours, and to about 0.03 electron. A positive imbalance makes Vzz more positive, but uneven p orbitals, which aren't counted, often outweigh it.", "Vzz at other sites: Ti1 +0.21, Ti2 −0.16, Ti3 +0.25, Ni −0.99.", "At another element's site that isn't called unsure, a coarser mesh of k-points may change the gradient by up to a quarter, or by 0.04 × 10²¹ V/m² where it is small."]}, "run_times": {"this_property": ["r²SCAN single point with electric field gradients, 2 runs (20 atoms, spin-polarised): 94 s (324 k-points) and 2.4 min (900 k-points) on 16 vCPUs (AMD EPYC).", "r²SCAN single point (20 atoms, 338 k-points, spin-polarised): 1.8 min on 16 vCPUs (AMD EPYC).", "Together these used 92 vCPU-minutes."]}}